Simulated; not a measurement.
{"material": "amorphous SiO₂/largely crystalline HfO₂ with an oxide layer of 50% B and 50% In", "family": "dipole layers between amorphous silica and largely crystalline hafnia", "design": {"dopant": "B", "codopant": "In", "share": 50}, "added_cations_1e14_per_cm2": {"B": 3.63, "In": 3.63}, "method": "Learned potentials made this structure. NEP89 quenched the two films, and PET-MAD relaxed them, and then, with every mass set to 25 u, melted the middle of the stack at 5000 K, held it at 3200 K for 4.5 ps, cooled it to 1400 K in 9 ps and then to 100 K, and relaxed it. r²SCAN at 500 eV (PAW, Γ point, dipole correction) then relaxed it for up to 12 steps, towards 0.12 eV/Å. Atoms tagged 0 stayed where the potentials put them, and those tagged 2 moved as one body. The undoped stacks' and crystalline oxides' values were calculated beforehand in the DFT code, with the same PAW files. A threshold shift is the vacuum step of a blank, which is the same stack with a layer of HfO₂, less this stack's.", "check_against_measurements": "This method missed its check: for six elements, differences between mean shifts were 0.32 V off, where 0.25 was allowed and predicting no change gives 0.44. That supports a large change's direction, and not its size. The other quantities are unchecked. No measured shift was compared for B. No measured shift was compared for In.", "limits": "There is no silicon channel, gate metal or fixed charge, and the layer was put at the interface by hand. The potentials have no explicit long-range electrostatics. PET-MAD's energies favour large dipoles more than r²SCAN's do, so it probably exaggerates differences between layers. The slab's free faces can set its gap. The melt's height is fixed by an assumed volume for each oxide, which the added thickness mostly repeats.", "note": "This is one small glass. Its step scatters from glass to glass by 0.6 to 1.2 V, depending on the layer, so only the mean of many is a prediction. A state's shares are as the DFT code divides it among the atoms, and another division would give other shares.", "zero_of_the_shifts": "The blank only adds HfO₂ to HfO₂, which should shift nothing, yet its vacuum step lies 0.26 ± 0.05 V from that of the stack with no layer, for an unknown cause. So the zero of these shifts is unsure by about that much, and those from the blank were mostly more negative than the measured ones. This layer's mean shift is negative from the blank and positive from the stack with no layer, so the calculation doesn't show which way it moves a threshold.", "threshold_shift_of_all_cells_V": {"mean": -0.071, "standard_error": 0.074, "cells": 126, "mean_from_the_stack_with_no_layer": 0.189}, "r2SCAN": {"vacuum_step_hafnia_less_silica_eV": -2.044, "slab_gap_eV": 3.232, "highest_filled_state_shares": {"O": 0.94, "Si": 0.0, "Hf": 0.02, "In": 0.02, "B": 0.01}, "lowest_empty_state_shares": {"O": 0.53, "Si": 0.01, "Hf": 0.11, "In": 0.33, "B": 0.02}, "threshold_shift_V": 0.12, "largest_force_left_eV_per_angstrom": 0.242, "dopants": {"B": {"effective_coordination_number": 2.98, "oxygen_bond_angstrom": 1.374, "share_of_its_oxygens_on_Si": 0.18, "share_of_its_oxygens_on_Hf": 0.55}, "In": {"effective_coordination_number": 4.68, "oxygen_bond_angstrom": 2.132, "share_of_its_oxygens_on_Si": 0.16, "share_of_its_oxygens_on_Hf": 0.79}}, "Si_O_Si_bridges": 46, "oxygens_on_one_Si": 4, "O_O_bonds": 0}, "structure_from_the_learned_potentials": {"cell_angstrom": [10.5, 10.5, 29.0], "elements": "O O O O O Si O Si O O O O Si O Si O Si O Si O O O O Si O Si Si Si O Si O O O Si O Si Si O Si Si O O Si O O Si O Si O O O O O O O Si Si O O O O Si O O O O O O Si O O Si O O O O Hf O Hf Hf Hf Hf O O O O O O O Hf O O O O O O Hf O Hf Hf O O O O O O Hf O O O O Hf O Hf O O O Hf O Hf O O O O Hf O O O O O Hf Hf Hf O O Hf Hf O O Hf O Hf Hf Hf In O B O B O O In O B O B O O O In O O In O", "tags": "11101000101010011001111111101001000111111101001000110011101000000100001011211122222121222121112122121111212211212121222222112212221211111211211211111111111111111111", "positions_angstrom": [[4.149, 1.861, 10.355], [3.327, 6.149, 11.956], [5.822, 5.952, 11.441], [7.817, 4.798, 8.08], [10.487, 4.146, 12.206], [1.522, 1.25, 6.329], [5.402, 3.393, 7.823], [4.64, 0.647, 6.46], [6.275, 10.226, 13.178], [2.52, 8.545, 5.509], [4.061, 4.744, 9.833], [1.077, 5.396, 6.81], [4.49, 0.487, 9.572], [9.558, 6.74, 8.041], [8.636, 4.002, 6.923], [9.552, 0.993, 9.542], [3.095, 7.728, 11.612], [3.071, 0.876, 6.215], [10.462, 2.067, 8.682], [4.408, 8.566, 12.043], [9.952, 8.416, 13.47], [7.634, 6.814, 9.797], [2.664, 7.756, 10.032], [9.761, 5.454, 11.59], [0.202, 1.477, 11.896], [0.323, 8.292, 12.136], [5.798, 9.356, 11.855], [1.106, 8.886, 6.226], [8.32, 5.916, 12.213], [4.436, 5.568, 5.828], [0.708, 10.421, 5.766], [0.68, 2.972, 9.832], [4.964, 9.688, 5.826], [10.241, 6.297, 6.621], [1.336, 2.779, 5.723], [7.767, 0.398, 13.456], [4.452, 5.144, 11.346], [8.372, 0.471, 11.949], [3.798, 2.414, 11.86], [9.741, 0.45, 11.082], [1.9, 8.405, 12.461], [9.494, 5.002, 10.062], [2.011, 4.146, 6.356], [10.363, 9.448, 11.079], [1.316, 8.785, 7.853], [4.153, 4.334, 8.307], [2.299, 3.018, 11.895], [5.995, 3.208, 6.298], [0.04, 7.7, 5.843], [4.352, 5.691, 7.448], [0.154, 6.794, 11.553], [7.626, 5.428, 17.852], [7.597, 3.036, 6.193], [9.241, 5.176, 5.954], [3.074, 10.191, 9.442], [0.782, 2.923, 11.441], [7.195, 6.739, 11.351], [9.753, 3.099, 7.664], [7.007, 8.269, 11.797], [5.626, 4.54, 5.434], [3.855, 8.33, 7.748], [4.02, 8.399, 6.118], [4.667, 7.1, 5.382], [5.421, 1.825, 5.694], [1.115, 1.322, 7.874], [5.614, 10.207, 10.477], [2.792, 3.655, 7.709], [5.012, 0.698, 8.044], [2.661, 8.774, 8.77], [3.067, 4.83, 5.314], [8.886, 7.074, 15.768], [8.626, 5.834, 9.009], [0.777, 2.65, 18.8], [1.497, 2.399, 16.21], [2.149, 2.009, 23.685], [4.932, 7.313, 15.678], [3.626, 9.427, 19.631], [6.833, 8.6, 17.949], [7.399, 8.407, 23.258], [2.147, 5.821, 22.163], [0.399, 8.408, 23.261], [0.399, 3.157, 23.26], [7.399, 6.934, 21.87], [9.233, 0.366, 20.035], [0.398, 9.659, 21.676], [2.702, 4.256, 15.459], [0.399, 1.686, 21.87], [5.65, 7.262, 23.684], [0.399, 4.408, 21.678], [4.132, 4.341, 19.526], [9.147, 9.701, 23.631], [2.091, 0.271, 19.95], [2.181, 5.359, 19.947], [0.689, 5.328, 17.78], [9.148, 2.009, 23.684], [5.866, 3.109, 19.414], [3.899, 8.407, 23.261], [7.398, 1.684, 21.87], [5.442, 1.606, 17.974], [5.648, 5.82, 22.162], [0.114, 9.158, 15.629], [0.361, 0.24, 17.965], [5.644, 5.602, 20.08], [3.78, 5.317, 17.776], [2.148, 7.26, 23.686], [8.946, 8.408, 19.532], [5.648, 0.571, 22.16], [9.148, 7.26, 23.686], [5.512, 0.028, 19.881], [1.94, 7.679, 16.35], [3.896, 4.407, 21.679], [0.252, 9.375, 19.485], [7.398, 9.658, 21.674], [2.295, 6.737, 18.135], [3.897, 9.657, 21.677], [3.725, 10.443, 17.877], [2.146, 9.702, 23.634], [2.148, 0.572, 22.161], [0.399, 6.935, 21.871], [9.149, 0.572, 22.159], [5.648, 2.011, 23.685], [5.648, 4.452, 23.636], [1.944, 8.17, 19.631], [9.186, 5.647, 20.071], [7.398, 3.156, 23.261], [3.899, 1.685, 21.871], [3.574, 2.492, 18.861], [3.898, 6.933, 21.874], [7.396, 4.408, 21.677], [2.146, 4.452, 23.637], [7.371, 4.507, 19.52], [9.149, 5.821, 22.161], [7.454, 9.806, 19.522], [8.953, 3.195, 19.474], [9.201, 2.763, 16.555], [5.169, 8.799, 16.852], [2.156, 1.372, 17.986], [9.148, 4.45, 23.634], [7.465, 0.855, 18.25], [9.365, 1.7, 18.236], [5.649, 9.702, 23.633], [0.236, 4.426, 19.573], [7.516, 3.488, 15.392], [3.899, 3.156, 23.262], [8.57, 7.222, 17.81], [9.295, 4.832, 14.927], [8.433, 5.923, 15.266], [3.757, 2.155, 16.336], [9.754, 9.199, 14.571], [7.378, 1.832, 14.125], [0.159, 8.042, 17.753], [4.715, 5.281, 15.704], [8.741, 10.139, 14.521], [0.728, 8.283, 16.488], [6.461, 2.875, 16.926], [2.733, 2.988, 15.929], [4.094, 7.924, 18.37], [4.681, 3.757, 12.115], [4.016, 1.324, 12.996], [0.346, 4.161, 16.079], [5.518, 3.653, 14.728], [5.592, 0.179, 16.162], [5.131, 1.566, 14.658], [7.141, 5.491, 15.133]]}, "structure_after_r2SCAN": {"cell_angstrom": [10.5, 10.5, 29.0], "elements": "O O O O O Si O Si O O O O Si O Si O Si O Si O O O O Si O Si Si Si O Si O O O Si O Si Si O Si Si O O Si O O Si O Si O O O O O O O Si Si O O O O Si O O O O O O Si O O Si O O O O Hf O Hf Hf Hf Hf O O O O O O O Hf O O O O O O Hf O Hf Hf O O O O O O Hf O O O O Hf O Hf O O O Hf O Hf O O O O Hf O O O O O Hf Hf Hf O O Hf Hf O O Hf O Hf Hf Hf In O B O B O O In O B O B O O O In O O In O", "tags": "11101000101010011001111111101001000111111101001000110011101000000100001011211122222121222121112122121111212211212121222222112212221211111211211211111111111111111111", "positions_angstrom": [[4.125, 1.889, 10.292], [3.273, 6.109, 11.954], [5.8, 5.916, 11.43], [7.817, 4.798, 8.08], [10.521, 4.227, 12.195], [1.522, 1.25, 6.329], [5.402, 3.393, 7.823], [4.64, 0.647, 6.46], [6.152, 10.156, 13.15], [2.52, 8.545, 5.509], [4.037, 4.739, 9.833], [1.077, 5.396, 6.81], [4.459, 0.494, 9.552], [9.558, 6.74, 8.041], [8.636, 4.002, 6.923], [9.503, 1.045, 9.546], [3.012, 7.684, 11.612], [3.071, 0.876, 6.215], [10.462, 2.067, 8.682], [4.324, 8.522, 12.034], [9.761, 8.431, 13.312], [7.629, 6.806, 9.799], [2.627, 7.75, 10.026], [9.743, 5.487, 11.555], [0.079, 1.568, 11.931], [0.244, 8.326, 12.055], [5.707, 9.305, 11.818], [1.106, 8.886, 6.226], [8.312, 5.934, 12.207], [4.436, 5.568, 5.828], [0.708, 10.421, 5.766], [0.682, 2.972, 9.83], [4.964, 9.688, 5.826], [10.241, 6.297, 6.621], [1.336, 2.779, 5.723], [7.593, 0.419, 13.416], [4.424, 5.12, 11.352], [8.267, 0.52, 11.938], [3.76, 2.393, 11.807], [9.657, 0.521, 11.092], [1.811, 8.373, 12.458], [9.459, 4.968, 10.057], [2.011, 4.146, 6.356], [10.343, 9.546, 11.058], [1.316, 8.785, 7.853], [4.153, 4.334, 8.307], [2.269, 3.004, 11.887], [5.995, 3.208, 6.298], [0.04, 7.7, 5.843], [4.352, 5.691, 7.448], [0.08, 6.856, 11.413], [6.885, 4.772, 17.433], [7.597, 3.036, 6.193], [9.241, 5.176, 5.954], [3.046, 10.198, 9.431], [0.751, 2.962, 11.44], [7.16, 6.72, 11.345], [9.753, 3.099, 7.664], [6.935, 8.25, 11.765], [5.626, 4.54, 5.434], [3.855, 8.33, 7.748], [4.02, 8.399, 6.118], [4.667, 7.1, 5.382], [5.421, 1.825, 5.694], [1.115, 1.322, 7.874], [5.552, 10.181, 10.46], [2.792, 3.655, 7.709], [5.012, 0.698, 8.044], [2.661, 8.774, 8.77], [3.067, 4.83, 5.314], [8.626, 6.711, 15.567], [8.626, 5.834, 9.009], [-0.1, 2.084, 18.686], [0.982, 1.784, 16.099], [1.27, 1.407, 23.472], [4.124, 6.868, 15.403], [2.799, 8.882, 19.402], [6.013, 7.973, 17.691], [6.519, 7.805, 23.045], [1.268, 5.219, 21.95], [-0.481, 7.806, 23.048], [-0.481, 2.554, 23.047], [6.519, 6.332, 21.657], [8.352, -0.248, 19.853], [-0.482, 9.056, 21.463], [1.967, 3.674, 15.221], [-0.48, 1.083, 21.657], [4.77, 6.66, 23.471], [-0.48, 3.806, 21.464], [3.256, 3.773, 19.311], [8.267, 9.099, 23.418], [1.23, -0.298, 19.775], [1.312, 4.787, 19.765], [-0.139, 4.785, 17.616], [8.268, 1.407, 23.471], [5.017, 2.602, 19.147], [3.02, 7.805, 23.048], [6.518, 1.082, 21.657], [4.659, 1.09, 17.709], [4.768, 5.218, 21.949], [-0.282, 8.826, 15.572], [-0.561, -0.271, 17.805], [4.797, 5.049, 19.845], [2.921, 4.777, 17.591], [1.268, 6.658, 23.473], [8.139, 7.806, 19.202], [4.768, -0.031, 21.947], [8.269, 6.658, 23.472], [4.665, -0.573, 19.675], [1.181, 6.904, 16.085], [3.017, 3.804, 21.466], [-0.59, 8.83, 19.289], [6.518, 9.056, 21.461], [1.434, 6.218, 18.007], [3.017, 9.055, 21.464], [2.835, 9.912, 17.634], [1.266, 9.1, 23.421], [1.268, -0.03, 21.948], [-0.481, 6.333, 21.658], [8.269, -0.03, 21.946], [4.769, 1.409, 23.472], [4.768, 3.85, 23.423], [1.135, 7.624, 19.523], [8.274, 5.088, 19.829], [6.519, 2.554, 23.048], [3.019, 1.082, 21.658], [2.721, 1.945, 18.633], [3.018, 6.331, 21.661], [6.516, 3.806, 21.464], [1.266, 3.849, 23.424], [6.51, 3.989, 19.257], [8.269, 5.219, 21.948], [6.609, 9.174, 19.306], [8.037, 2.64, 19.261], [8.649, 2.416, 16.448], [4.339, 8.305, 16.618], [1.254, 0.791, 17.912], [8.268, 3.848, 23.421], [6.632, 0.201, 18.069], [8.44, 1.183, 17.979], [4.769, 9.1, 23.42], [-0.644, 3.865, 19.353], [6.954, 3.467, 15.493], [3.019, 2.554, 23.048], [7.809, 6.678, 17.455], [8.853, 4.436, 14.724], [8.112, 5.626, 14.924], [3.337, 1.811, 16.081], [9.504, 9.11, 14.457], [7.055, 1.78, 14.12], [-0.447, 7.541, 17.584], [3.743, 4.887, 15.535], [8.565, 10.123, 14.465], [0.084, 7.7, 16.273], [5.951, 2.196, 16.765], [2.176, 2.414, 15.748], [3.255, 7.401, 18.137], [4.65, 3.724, 12.11], [3.932, 1.216, 12.853], [-0.166, 3.618, 15.857], [5.017, 3.503, 14.81], [4.873, -0.332, 15.999], [4.896, 1.304, 14.616], [6.79, 5.39, 14.776]]}, "run_times": ["melt and quench of 2 cells with the learned potential PET-MAD, 64 runs (164 atoms): 2,041 to 6,182 s each on 4 vCPUs (AMD EPYC, Intel Xeon).", "r²SCAN relaxation, 128 runs (164 atoms): 115 to 1,090 s each on 16 vCPUs (AMD EPYC, Intel Xeon).", "HSE06 single point, 4 runs (164 atoms): 442 to 849 s each on 16 vCPUs (AMD EPYC, Intel Xeon)."]}